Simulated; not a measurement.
{"formula": "LaHfNi2Al4", "space_group": "Amm2", "property": "relaxed structure and formation energy", "method": {"name": "r²SCAN", "program": "dft", "known_error": "On alloys and other crystals with few anions or none in our tests, it missed measured formation enthalpies by 0.05 eV per atom and volumes by 1.5% on average. Its competing phases and elements may have used any of our builds. Put on one zero, their energies agreed within 0.13 meV per atom in nine of ten, but about one magnetic run in fifty ended in another state."}, "notes": ["A learned potential took the relaxation's first steps, and DFT finished it. No distortion of lower symmetry was looked for, except any that an order of spins or orbitals brings, so the crystal may be unstable against one.", "The values with spin–orbit coupling rest on a further run, with no atom moved. All the others leave it out.", "The hull is built from a list of measured and predicted phases of these elements, in the same method. Most of those were relaxed by a learned potential and then loosely by DFT, which in a few left the potential's cell as it was.", "In our tests the cohesive energies of 22 transition metals missed by 0.4 eV per atom on average, and a compound carries its elements' errors in proportion.", "The states at the Fermi level are averaged over about 0.1 eV.", "A label such as Ni1 counts that element's sites, in the structure's order.", "Our list of phases has no other structure of this formula, so none was compared."], "structure": {"cell": {"a": 6.834, "b": 4.095, "c": 9.908}, "sites": [["La", "2a", 0, 0, 0], ["Hf", "2b", 0.5, 0, 0.1235], ["Ni", "2a", 0, 0, 0.2795], ["Ni", "2b", 0.5, 0, 0.8551], ["Al", "4c", 0.2132, 0, 0.7128], ["Al", "4c", 0.3129, 0, 0.405]], "relaxed_in": "r²SCAN", "before_relaxation": {"source": "a calculated one from the Open Quantum Materials Database", "space_group": "Amm2", "cell": {"a": 6.875, "b": 4.103, "c": 9.899}, "sites": [["La", "2a", 0, 0, 0], ["Hf", "2b", 0.5, 0, 0.123], ["Ni", "2a", 0, 0, 0.2812], ["Ni", "2b", 0.5, 0, 0.8533], ["Al", "4c", 0.2133, 0, 0.7106], ["Al", "4c", 0.3127, 0, 0.4075]]}}, "values": {"formation_energy_eV_per_atom": -0.524, "energy_above_hull_meV_per_atom": 112, "cohesive_energy_eV_per_atom": 4.77, "band_gap_eV": 0.0, "states_at_fermi_level_per_eV_per_atom": 0.4, "unenhanced_sommerfeld_coefficient_mJ_per_K2_per_mol_of_atoms": 0.95, "density_g_per_cm3": 6.5, "volume_Å3_per_atom": 17.33, "magnetic_order": "none", "formation_energy_with_spin_orbit_eV_per_atom": -0.525, "band_gap_with_spin_orbit_eV": 0.0, "states_at_fermi_level_with_spin_orbit_per_eV_per_atom": 0.4, "dimensions_of_bonding": 3, "is_polar": true, "nearest_neighbours_Å": {"Ni–Al": 2.41, "Hf–Ni": 2.66, "La–Ni": 2.77}, "neighbours": {"La": "3 Ni (1 at 2.77 and 2 at 2.99 Å), 10 Al (4 at 3.11, 2 at 3.20 and 4 at 3.28 Å) and 2 Hf at 3.63 Å", "Hf": "3 Ni (1 at 2.66 and 2 at 3.08 Å), 10 Al (4 at 2.97, 2 at 3.07 and 4 at 3.24 Å) and 2 La at 3.63 Å", "Ni1": "6 Al (2 at 2.47 and 4 at 2.60 Å) and 3 La (1 at 2.77 and 2 at 2.99 Å)", "Ni2": "6 Al (2 at 2.41 and 4 at 2.46 Å) and 3 Hf (1 at 2.66 and 2 at 3.08 Å)", "Al1": "3 Ni (1 at 2.41 and 2 at 2.60 Å), 4 Al (2 at 2.88, 1 at 2.91 and 1 at 3.12 Å), 2 Hf at 2.97 Å and 3 La (1 at 3.20 and 2 at 3.28 Å)", "Al2": "3 Ni (2 at 2.46 and 1 at 2.47 Å), 4 Al (1 at 2.56, 2 at 2.88 and 1 at 3.12 Å), 3 Hf (1 at 3.07 and 2 at 3.24 Å) and 2 La at 3.11 Å"}, "lowest_mixture_of_other_formulas": [{"formula": "LaNi2Al3", "space_group": "Cmcm", "share_of_atoms": 0.355, "formation_energy_eV_per_atom": -0.654, "structure_is_from": "the Materials Project"}, {"formula": "HfNiAl", "space_group": "P-62m", "share_of_atoms": 0.257, "formation_energy_eV_per_atom": -0.674, "structure_is_from": "the Materials Project"}, {"formula": "LaAl2", "space_group": "Fd-3m", "share_of_atoms": 0.197, "formation_energy_eV_per_atom": -0.541, "structure_is_from": "the Materials Project"}, {"formula": "Hf6Ni7Al16", "space_group": "Fm-3m", "share_of_atoms": 0.191, "formation_energy_eV_per_atom": -0.652, "structure_is_by_analogy": true}], "energy_above_that_mixture_meV_per_atom": 112}, "notes_on_the_results": {"notes": ["The formation energy is relative to double hcp La, hcp Hf, ferromagnetic fcc Ni and fcc Al.", "No lower state came from starting with parallel or opposed spins."]}, "run_times": {"relaxation_and_ground_state": ["The learned potential PET-OMat, first guess at the structure, which DFT may not use (8 atoms): 8 s on 4 vCPUs (Intel Xeon).", "r²SCAN single point, 8 runs (8 atoms): from 13 s (240 k-points, light settings) to 28 s (600 k-points) on 4 vCPUs (Intel Xeon), summing to 2.7 min.", "r²SCAN single point, 4 runs (16 atoms, spin-polarised, light settings): from 24 s to 29 s (both of those: 120 k-points) on 16 vCPUs (Intel Xeon), summing to 1.8 min.", "r²SCAN relaxation (8 atoms, 288 k-points, 7 steps): 18 s on 16 vCPUs (Intel Xeon).", "r²SCAN single point with band energies (8 atoms, 320 k-points, bands at 286 k-points): 11 s on 16 vCPUs (Intel Xeon).", "r²SCAN single point with density of states (8 atoms, 144 k-points, 1,152-point k-mesh for the density of states): 30 s on 4 vCPUs (Intel Xeon).", "r²SCAN+SOC single point with density of states (8 atoms, 144 k-points, 1,152-point k-mesh for the density of states): 23 s on 16 vCPUs (Intel Xeon).", "Together these used 55 vCPU-minutes."]}}